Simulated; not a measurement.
{"formula": "BaAl4Se7", "space_group": "Pc", "property": "formation and cohesive energy", "units": {"formation energy": "eV per atom", "cohesive energy": "eV per atom"}, "notes": ["The measured volume is a single paper's, mostly at room temperature, and other papers' can differ from it by 1 or 2%.", "These energies are for 0 K, without zero-point motion, and without spin–orbit coupling unless their method names it.", "The starting structure is a measured one from the Crystallography Open Database, with 24 atoms in the primitive cell.", "A method without structure_from relaxed the crystal itself. Its time sums all of its runs on this crystal, with any search of magnetic orders. A method with structure_from starts from that ground state, whose runs its time leaves out, and so does one with relaxed_again_from, which then relaxes the crystal by its own method. Runs on elements and free atoms, which many crystals share, are mostly left out too. Machines differ, so like runs' times can differ severalfold. K-points are counted before symmetry."], "calculated": {"the local density approximation": [{"method": "LDA", "program": "our DFT code", "notes": ["Its PAW files were made for PBE, and in tests two programs' LDA formation energies typically differed by 0.01 eV per atom, and by 0.02 in oxides."], "values": {"formation energy": -1.09}, "volume_above_measured_percent": -1.6, "vCPU_hours": 0.48, "longest_run": "Our DFT code, LDA relaxation (24 atoms, 18 k-points, 7 steps): 44 s on 16 vCPUs (Intel Xeon)"}], "GGAs": [{"method": "AM05", "program": "VASP 6.6.1", "values": {"formation energy": -1.05}, "volume_above_measured_percent": 5.0}, {"method": "BLYP", "program": "our DFT code", "values": {"formation energy": -1.253}, "volume_above_measured_percent": 16.7, "vCPU_hours": 0.5, "longest_run": "Our DFT code, BLYP relaxation (24 atoms, 18 k-points, 9 steps): 62 s on 16 vCPUs (Intel Xeon)"}, {"method": "PBE", "program": "VASP 6.6.1", "values": {"formation energy": -1.105}, "volume_above_measured_percent": 8.7}, {"method": "PBE", "program": "our DFT code", "values": {"formation energy": -1.105}, "volume_above_measured_percent": 8.7, "vCPU_hours": 0.36, "longest_run": "Our DFT code, PBE single point with band energies (24 atoms, 18 k-points, bands at 14 k-points): 32 s on 4 vCPUs (AMD EPYC)"}, {"method": "PBEsol", "program": "our DFT code", "values": {"formation energy": -1.073}, "volume_above_measured_percent": 2.2, "vCPU_hours": 0.39, "longest_run": "Our DFT code, PBEsol relaxation (24 atoms, 18 k-points, 6 steps): 36 s on 16 vCPUs (AMD EPYC)"}, {"method": "PBEsol", "program": "VASP 6.6.1", "values": {"formation energy": -1.072}, "volume_above_measured_percent": 2.2}, {"method": "revPBE", "program": "our DFT code", "values": {"formation energy": -1.073}, "volume_above_measured_percent": 13.5, "vCPU_hours": 0.32, "longest_run": "Our DFT code, revPBE single point (24 atoms, 18 k-points, spin-polarised): 29 s on 4 vCPUs (AMD EPYC)"}, {"method": "RPBE", "program": "our DFT code", "values": {"formation energy": -1.066}, "volume_above_measured_percent": 15.0, "vCPU_hours": 0.36, "longest_run": "Our DFT code, RPBE single point (24 atoms, 18 k-points, spin-polarised): 29 s on 4 vCPUs (AMD EPYC)"}], "GGAs with dispersion forces": [{"method": "BEEF-vdW", "program": "VASP 6.6.1", "values": {"formation energy": -1.124}, "volume_above_measured_percent": 9.5}, {"method": "optB86b-vdW", "program": "VASP 6.6.1", "values": {"formation energy": -1.128}, "volume_above_measured_percent": 3.7}, {"method": "optB88-vdW", "program": "VASP 6.6.1", "values": {"formation energy": -1.193}, "volume_above_measured_percent": 5.3}, {"method": "PBE+D3", "program": "our DFT code", "values": {"formation energy": -1.082}, "volume_above_measured_percent": 2.0, "vCPU_hours": 0.3, "longest_run": "Our DFT code, PBE+D3 single point with band energies (24 atoms, 18 k-points, bands at 18 k-points): 29 s on 4 vCPUs (AMD EPYC)"}, {"method": "rev-vdW-DF2", "program": "VASP 6.6.1", "values": {"formation energy": -1.128}, "volume_above_measured_percent": 3.9}, {"method": "revPBE+D3", "program": "our DFT code", "values": {"formation energy": -1.061}, "volume_above_measured_percent": 0.1, "vCPU_hours": 0.37, "longest_run": "Our DFT code, revPBE+D3 single point (24 atoms, 18 k-points, spin-polarised): 28 s on 4 vCPUs (AMD EPYC)"}, {"method": "rVV10", "program": "VASP 6.6.1", "values": {"formation energy": -1.101}, "volume_above_measured_percent": 7.2}, {"method": "vdW-DF-cx", "program": "VASP 6.6.1", "values": {"formation energy": -1.103}, "volume_above_measured_percent": 2.4}, {"method": "vdW-DF2", "program": "VASP 6.6.1", "values": {"formation energy": -1.238}, "volume_above_measured_percent": 14.3}, {"method": "vdW-DF3-opt2", "program": "VASP 6.6.1", "values": {"formation energy": -1.121}, "volume_above_measured_percent": 3.1}], "meta-GGAs": [{"method": "LAK", "program": "VASP 6.6.1", "values": {"formation energy": -1.237}, "volume_above_measured_percent": 9.0}, {"method": "MS2", "program": "VASP 6.6.1", "values": {"formation energy": -1.216}, "volume_above_measured_percent": 5.5}, {"method": "revTPSS", "program": "VASP 6.6.1", "notes": ["In our tests this functional took one or more elements, which it isn't run on, to energies that seem too low by over 0.1 eV per atom. A compound could do the same."], "values": {"formation energy": -1.146}, "volume_above_measured_percent": 4.7}, {"method": "r²SCAN", "program": "our DFT code", "values": {"formation energy": -1.296, "cohesive energy": 4.14}, "volume_above_measured_percent": 5.9, "vCPU_hours": 0.7, "longest_run": "Our DFT code, r²SCAN single point with band energies (24 atoms, 18 k-points, bands at 66 k-points): 70 s on 16 vCPUs (AMD EPYC)"}, {"method": "r²SCAN", "program": "VASP 6.6.1", "values": {"formation energy": -1.297, "cohesive energy": 4.14}, "volume_above_measured_percent": 5.6}, {"method": "r²SCAN", "program": "ABINIT 10.8.3", "values": {"formation energy": -1.294}, "volume_above_measured_percent": 5.8}, {"method": "r²SCAN+D3", "program": "our DFT code", "values": {"formation energy": -1.288}, "volume_above_measured_percent": 3.2, "vCPU_hours": 0.35, "longest_run": "Our DFT code, r²SCAN+D3 single point with band energies (24 atoms, 18 k-points, bands at 55 k-points): 23 s on 16 vCPUs (AMD EPYC)"}, {"method": "r²SCAN+D4", "program": "our DFT code", "values": {"formation energy": -1.288}, "volume_above_measured_percent": 3.9, "vCPU_hours": 0.42, "longest_run": "Our DFT code, r²SCAN+D4 single point with band energies (24 atoms, 18 k-points, bands at 55 k-points): 35 s on 16 vCPUs (AMD EPYC)"}, {"method": "r²SCAN+rVV10", "program": "our DFT code", "values": {"formation energy": -1.286, "cohesive energy": 4.3}, "volume_above_measured_percent": 3.4, "vCPU_hours": 0.5, "longest_run": "Our DFT code, r²SCAN+rVV10 single point with band energies (24 atoms, 18 k-points, bands at 55 k-points): 37 s on 16 vCPUs (AMD EPYC)"}, {"method": "r²SCAN-L", "program": "VASP 6.6.1", "notes": ["In our tests this functional took one or more elements, which it isn't run on, to energies that seem too low by over 0.1 eV per atom. A compound could do the same."], "values": {"formation energy": -1.244}, "volume_above_measured_percent": 5.1}, {"method": "SCAN", "program": "VASP 6.6.1", "values": {"formation energy": -1.27}, "volume_above_measured_percent": 5.1}], "hybrid functionals": [{"method": "B3LYP", "program": "our DFT code", "values": {"formation energy": -1.401}, "volume_above_measured_percent": 13.0, "vCPU_hours": 1.6, "longest_run": "Our DFT code, B3LYP relaxation (24 atoms, 8 k-points, 8 steps): 2.1 min on 16 vCPUs (AMD EPYC)"}, {"method": "HSE06", "program": "our DFT code", "values": {"formation energy": -1.267}, "volume_above_measured_percent": 6.6, "vCPU_hours": 1.1, "longest_run": "Our DFT code, HSE06 relaxation (24 atoms, 8 k-points, 6 steps): 72 s on 16 vCPUs (AMD EPYC)"}, {"method": "HSE06", "program": "VASP 6.6.1", "values": {"formation energy": -1.267}, "volume_above_measured_percent": 6.4}, {"method": "HSE06+D3", "program": "our DFT code", "values": {"formation energy": -1.263}, "volume_above_measured_percent": -1.0, "vCPU_hours": 1.6, "longest_run": "Our DFT code, r²SCAN+rVV10 single point with band energies (24 atoms, 18 k-points, bands at 57 k-points): 86 s on 16 vCPUs (Intel Xeon)"}, {"method": "HSEsol", "program": "our DFT code", "values": {"formation energy": -1.266}, "volume_above_measured_percent": 2.2, "vCPU_hours": 3.6, "longest_run": "Our DFT code, HSEsol relaxation (24 atoms, 8 k-points, 6 steps): 9.4 min on 16 vCPUs (AMD EPYC)"}, {"method": "PBE0", "program": "our DFT code", "values": {"formation energy": -1.283}, "volume_above_measured_percent": 6.3, "vCPU_hours": 1.0, "longest_run": "Our DFT code, PBE0 relaxation (24 atoms, 8 k-points, 6 steps): 80 s on 16 vCPUs (AMD EPYC)"}, {"method": "r²SCAN0", "program": "our DFT code", "values": {"formation energy": -1.396}, "volume_above_measured_percent": 4.9, "vCPU_hours": 1.4, "longest_run": "Our DFT code, r²SCAN0 relaxation (24 atoms, 8 k-points, 6 steps): 74 s on 16 vCPUs (AMD EPYC)"}, {"method": "r²SCANh", "program": "our DFT code", "values": {"formation energy": -1.339}, "volume_above_measured_percent": 5.6, "vCPU_hours": 1.8, "longest_run": "Our DFT code, r²SCANh single point with band energies (24 atoms, 18 k-points, bands at 2 k-points): 82 s on 32 vCPUs (Intel Xeon)"}]}, "without_a_value": [{"methods": ["OFR2 in VASP"], "why": "Our set-up doesn't run it."}]}